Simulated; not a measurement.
{"formula": "PbBi2Te2Se2", "space_group": "R-3m", "property": "electric field gradients and quadrupole couplings", "method": {"name": "r²SCAN+rVV10", "program": "dft", "known_error": "In our tests on 74 crystals, 83 quadrupole couplings of various elements lay typically 10% from the measured ones, and within 25% four times in five, though small ones can be far off."}, "notes": ["The gradients are for atoms at rest. Vzz is the tensor's principal value of largest size. A coupling is the size of eQVzz/h, for the isotope's tabulated quadrupole moment Q (Stone, IAEA, INDC(NDS)-0833, 2021, and for Bi arXiv:2503.19488). The gradients are calculated with harder PAW data than usual, which can change the gradients at elements other than Bi by about a tenth.", "Spin–orbit coupling is left out, which can move the gradients at and beside Pb, Bi and Te. In our tests it moved some heavy elements' by next to nothing, and Bi's in Bi₂Se₃ by over half.", "The remaining notes are on the crystal's structure and ground state.", "The ground state's two gaps alone don't show whether spin–orbit coupling has inverted the bands.", "Without spin–orbit coupling, the gap in r²SCAN+rVV10 of a compound of Pb, Bi or Po can be far wider than the real one, as it is in PbTe and Bi₂Te₃.", "With spin–orbit coupling a gap in r²SCAN+rVV10 is usually too narrow, unless the bands are inverted, so it needn't be nearer the real one than the gap without."], "structure": {"cell": {"a": 4.313, "c": 41.543}, "sites": [["Pb", "3a", 0, 0, 0], ["Bi", "6c", 0, 0, 0.4209], ["Te", "6c", 0, 0, 0.1295], ["Se", "6c", 0, 0, 0.2904]], "relaxed_in": "r²SCAN+rVV10", "starting_structure": "a guess, made by putting other elements into another crystal's structure, and relaxing or resizing it with learned potentials"}, "values": {"sites": {"Pb": {"Vzz_1e21_V_per_m2": 0.0}, "Bi": {"Vzz_1e21_V_per_m2": 0.46, "asymmetry": 0.0, "Vzz_axis": "along c", "isotope": "209Bi", "quadrupole_coupling_size_MHz": 4.65, "highest_NQR_line_MHz": 0.775}, "Te": {"Vzz_1e21_V_per_m2": -2.74, "asymmetry": 0.0}, "Se": {"Vzz_1e21_V_per_m2": 2.1, "asymmetry": 0.0}}}, "ground_state": {"method": "r²SCAN+rVV10", "program": "dft", "energy_above_hull_meV_per_atom": 0, "magnetic_order": "none"}, "notes_on_the_results": {"notes": ["By Löwdin's projections, Bi's p orbital along the axis of Vzz holds 0.83 electrons, and the two across it 0.84 each on average. These counts move charge from anions to cations, so they compare only between sites with like neighbours, and to about 0.03 electron. In our tests an imbalance of under 0.2 electron followed the gradient poorly.", "At Pb, Vzz is under 0.005 in size, and is counted as zero."]}, "run_times": {"this_property": ["r²SCAN+rVV10 single point with electric field gradients (7 atoms, 196 k-points, 800 eV cutoff): 99 s on 4 vCPUs (Intel Xeon).", "r²SCAN+rVV10 single point (7 atoms, 196 k-points): 35 s on 4 vCPUs (Intel Xeon).", "Together these used 8.9 vCPU-minutes."]}}